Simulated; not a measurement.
{"formula": "CaAg3Pd4O12", "space_group": "Im-3", "property": "relaxed structure and formation energy", "method": {"name": "r²SCAN", "program": "dft", "known_error": "On oxides and halides in our tests, it missed measured formation enthalpies by 0.07 eV per atom and volumes by 1% on average. Its competing phases and elements may have used any of our builds. Put on one zero, their energies agreed within 0.13 meV per atom in nine of ten, but about one magnetic run in fifty ended in another state."}, "notes": ["A learned potential took the relaxation's first steps, and DFT finished it. No distortion of lower symmetry was looked for, except any that an order of spins or orbitals brings, so the crystal may be unstable against one.", "The hull is built from a list of measured and predicted phases of these elements, in the same method. Most of those were relaxed by a learned potential and then loosely by DFT, which in a few left the potential's cell as it was.", "In our tests the cohesive energies of 22 transition metals missed by 0.4 eV per atom on average, and a compound carries its elements' errors in proportion.", "The states at the Fermi level are averaged over about 0.1 eV.", "Our list of phases has no other structure of this formula, so none was compared."], "caution": "Some of these results are doubtful; see the notes after them.", "values": {"formation_energy_eV_per_atom": -0.668, "energy_above_hull_meV_per_atom": 42, "cohesive_energy_eV_per_atom": 3.73, "band_gap_eV": 0.0, "states_at_fermi_level_per_eV_per_atom": 0.43, "unenhanced_sommerfeld_coefficient_mJ_per_K2_per_mol_of_atoms": 1.02, "density_g_per_cm3": 7.26, "volume_Å3_per_atom": 11.23, "magnetic_order": "none", "dimensions_of_bonding": 3, "is_polar": false, "nearest_neighbours_Å": {"Pd–O": 2.03, "Ag–O": 2.04, "Ca–O": 2.64}, "neighbours": {"Ag": "8 O (4 at 2.04 and 4 at 2.94 Å) [AgO₄ square, angles 82 to 98°; 4 more O at 3.38 Å]", "Ca": "12 O at 2.64 Å [CaO₁₂ icosahedron]", "Pd": "6 O at 2.03 Å [PdO₆ octahedron]", "O": "2 Pd at 2.03 Å, 2 Ag at 2.04 and 2.94 Å and 1 Ca at 2.64 Å"}, "shortest_distances_of_other_pairs_Å": {"Ag–Pd": 3.32, "Ca–Pd": 3.32, "Ag–Ag": 3.83, "Ag–Ca": 3.83, "Pd–Pd": 3.83}, "lowest_mixture_of_other_formulas": [{"formula": "AgPd3O6", "space_group": "Cmmm", "share_of_atoms": 0.611, "formation_energy_eV_per_atom": -0.489, "structure_is_from": "OQMD"}, {"formula": "CaAg2O4", "space_group": "I4_1/a", "share_of_atoms": 0.311, "formation_energy_eV_per_atom": -1.112, "structure_is_from": "the Materials Project"}, {"formula": "CaPd3O6", "space_group": "Cmmm", "share_of_atoms": 0.056, "formation_energy_eV_per_atom": -1.16, "structure_is_from": "OQMD"}, {"formula": "O2", "space_group": "C2/m", "share_of_atoms": 0.022, "formation_energy_eV_per_atom": -0.028, "structure_is_from": "the Materials Project"}], "energy_above_that_mixture_meV_per_atom": 42}, "structure": {"cell": {"a": 7.658}, "sites": [["Ag", "6b", 0, 0.5, 0.5], ["Ca", "2a", 0, 0, 0], ["Pd", "8c", 0.25, 0.25, 0.25], ["O", "24g", 0, 0.174, 0.2982]], "relaxed_in": "r²SCAN", "before_relaxation": {"source": "a calculated one from the Open Quantum Materials Database", "space_group": "Im-3", "cell": {"a": 7.684}, "sites": [["Ag", "6b", 0, 0.5, 0.5], ["Ca", "2a", 0, 0, 0], ["Pd", "8c", 0.25, 0.25, 0.25], ["O", "24g", 0, 0.1727, 0.2952]]}}, "notes_on_the_results": {"notes": ["Through its 8 O, Ag shares edges with 4 Ag, 2 Ca and 8 Pd, and corners with 4 Ca. Through its 12 O, Ca shares faces with 8 Pd, edges with 6 Ag, and corners with 12 Ag. Through its 6 O, Pd shares faces with 2 Ca, edges with 6 Ag, and corners with 6 Pd (Pd–O–Pd 140°).", "The formation energy is relative to fcc Ag, fcc Ca, fcc Pd (ferromagnetic in r²SCAN, unlike the real metal; the moments lower that metal by about 10 meV per Pd atom) and O₂ molecules.", "No lower state came from starting with parallel or opposed spins. The first, coarse run had moments, which died in the relaxation.", "Its Fermi level lies about 0.3 eV above a gap of about 0.4 eV, with 3 electrons between them for every 20 atoms.", "By the formula's charges, there are holes on its Ag or its anions, which r²SCAN may spread too far. So the real crystal may have moments or a gap, as most other salts with such holes do in our calculations."]}, "run_times": {"relaxation_and_ground_state": ["The learned potential PET-MAD, first guess at the structure, which DFT may not use (20 atoms): 8 s on 4 vCPUs (Intel Xeon).", "r²SCAN single point, 7 runs (20 atoms): from 10 s (108 k-points, light settings) to 32 s (5×5×5 k-mesh, spin-polarised, light settings) on 4 vCPUs (Intel Xeon), summing to 2.0 min.", "r²SCAN single point, 9 runs: from 5 s (20 atoms, 8×8×8 k-mesh) to 38 s (40 atoms, 54 k-points, spin-polarised, light settings) on 16 vCPUs, summing to 2.8 min.", "r²SCAN relaxation, 2 runs (20 atoms, 6×6×6 k-mesh, spin-polarised, 4 steps): 14 to 30 s each on 16 vCPUs (Intel Xeon).", "r²SCAN single point with band energies (20 atoms, 6×6×6 k-mesh, bands at 57 k-points): 6 s on 16 vCPUs (AMD EPYC).", "Together these used 66 vCPU-minutes."]}}